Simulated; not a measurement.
{"formula": "C10H15LiO2S", "space_group": "P-1", "property": "Bader charges", "method": {"name": "r²SCAN+rVV10, with Bader's analysis of the density", "program": "our DFT code", "known_error": "In our tests on over 100 crystals, our DFT code's and VASP's mean charges of an element differed by 0.01 e in the median, and by about 0.3 e at most, in perchlorates, where our DFT code's match a calculation with all the electrons."}, "notes": ["Sites are numbered by element in the order of the structure's list, and are given only where an element's atoms differ by 0.05 e or more.", "A Bader charge is not an oxidation state: in a salt it's usually smaller, and in an alloy it also counts how the atoms share the space.", "Our own script averages the atoms' charges, and gives any maximum of the density on a bond between two like atoms of a non-metal or metalloid to those atoms.", "The remaining notes are on the crystal's structure and ground state.", "In a crystal of molecules, the gap in r²SCAN+rVV10 was typically 35 to 45% narrower than by G₀W₀ in our tests."], "structure": {"cell": {"a": 8.164, "b": 8.022, "c": 9.783, "alpha": 100.91, "beta": 108.53, "gamma": 112.99}, "sites": [["Li", "2i", 0.0889, 0.4276, 0.4558], ["H", "2i", 0.0498, 0.0345, 0.1509], ["H", "2i", 0.0723, 0.7199, 0.0688], ["H", "2i", 0.0762, 0.2712, 0.1717], ["H", "2i", 0.1223, 0.119, 0.6829], ["H", "2i", 0.1496, 0.95, 0.5568], ["H", "2i", 0.2736, 0.8628, 0.959], ["H", "2i", 0.2821, 0.09, 0.0185], ["H", "2i", 0.3175, 0.4489, 0.0541], ["H", "2i", 0.3368, 0.8856, 0.4554], ["H", "2i", 0.3602, 0.7606, 0.2988], ["H", "2i", 0.3781, 0.9284, 0.7731], ["H", "2i", 0.3782, 0.247, 0.4941], ["H", "2i", 0.4397, 0.1736, 0.8573], ["H", "2i", 0.4381, 0.1442, 0.3512], ["H", "2i", 0.4526, 0.3761, 0.3767], ["C", "2i", 0.0078, 0.868, 0.8205], ["C", "2i", 0.0173, 0.3441, 0.8748], ["C", "2i", 0.0616, 0.6481, 0.2749], ["C", "2i", 0.0751, 0.4467, 0.6724], ["C", "2i", 0.145, 0.9921, 0.6676], ["C", "2i", 0.2192, 0.4324, 0.9419], ["C", "2i", 0.2318, 0.9643, 0.9184], ["C", "2i", 0.2797, 0.7413, 0.371], ["C", "2i", 0.3207, 0.0238, 0.8065], ["C", "2i", 0.4753, 0.2797, 0.4361], ["O", "2i", 0.021, 0.1688, 0.3373], ["O", "2i", 0.3232, 0.6246, 0.4554], ["S", "2i", 0.3033, 0.525, 0.8179]], "relaxed_in": "r²SCAN+rVV10", "starting_structure": "a measured one from the Crystallography Open Database"}, "values": {"mean_charges_e": {"Li": 0.89, "H": 0.03, "C": 0.08, "O": -1.15, "S": 0.13}, "charges_of_unlike_sites_e": {"H1": 0.02, "H2": 0.05, "H3": 0.04, "H4": 0.04, "H5": 0.04, "H6": 0.02, "H7": 0.01, "H8": 0.08, "H9": 0.01, "H10": 0.01, "H11": 0.01, "H12": 0.04, "H13": 0.02, "H14": 0.02, "H15": 0.05, "C1": 0.45, "C2": -0.05, "C3": -0.07, "C4": -0.58, "C5": 0.44, "C6": -0.31, "C7": 0.0, "C8": 0.47, "C9": 0.0, "C10": 0.47}, "mean_basin_volumes_Å3": {"Li": 3.2, "H": 6.9, "C": 10.0, "O": 13.5, "S": 25.9}}, "ground_state": {"method": "r²SCAN+rVV10", "program": "our DFT code", "energy_above_hull_meV_per_atom": 227, "magnetic_order": "none"}, "run_times": {"this_property": ["Our DFT code, r²SCAN+rVV10 single point with Bader charges (58 atoms, 100 k-points): 38 s on 16 vCPUs (AMD EPYC)."]}}